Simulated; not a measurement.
{"property": "core-level binding energies and their shifts (XPS)", "surface": "Ge(100)-(2×1), with one H on each dimer atom", "species": "Cl2 (chlorine), after a reaction on the surface. It is split into 2 × Cl (bonded to the surface's Ge). Within the adsorbate 1 Cl–Cl bond opened. Within the slab 1 Ge–Ge bond opened.", "structure_from": "r²SCAN+rVV10 in our DFT code relaxed it, after a search with a learned potential. That search was for the whole adsorbate and met this product on the way, so other products may lie lower, and the barrier to it wasn't calculated. In that functional it lies at -3.14 eV from the clean slab and the free adsorbate.", "series": ["Core levels of the products of the adsorption of chlorinating gases on Ge(100)-(2×1), with one H on each dimer atom, changing the gas", "Core levels of the products of the adsorption of Cl2 on H-ended (100) faces, changing the semiconductor", "Core levels of the products of the adsorption of Cl2 on Ge(100), changing how the surface is ended"], "slab": "The slab was cut from the bulk crystal, with 7 atomic layers and an H-capped back. The lowest 2 layers and their H are held. Here its cell has 56 Ge, 24 H and 2 Cl in all, on 1.28 nm², which makes 0.78 of the added species per nm².", "definition": "A binding energy is the energy that takes one electron out of that atom's core shell, with the other electrons relaxed and the nuclei held, as in the main line of an X-ray photoelectron spectrum (XPS). It counts from the clean face's vacuum level, with the substrate's own lines held where they are on the clean face, as spectra are aligned in practice. A measured spectrum counts from the sample's Fermi level, and so lies several eV lower, so it's the distances between the lines here, the substrate's included, that compare with one. A shift is this line less the other, so that a positive one is a higher binding energy. Its initial-state part is the change in the depth of the shell's Kohn–Sham level without a hole, and its final-state part is the rest, which is negative where the hole is better screened. Satellites, multiplets and vibrations are left out.", "method": "Plane-wave PAW DFT in VASP 6.6.1, in r²SCAN, HSE06 and PBEsol, all on that one structure, with a cutoff of 450 eV, real-space projectors, Gaussian smearing of 0.05 eV, a shifted 2×2 mesh, and the Coulomb kernel cut off across the vacuum. The PAW files are Ge_d, H and Cl_GW. Each energy is the difference of two self-consistent total energies, with and without the hole (ΔSCF). The hole is spherical and has no spin, and the rest of the core is frozen. The runs have no spin. The electron leaves the slab. Our own classical correction turns the thin slab, with a hole in every cell, into a thick solid with one hole. It treats the hole as a charge in a layered dielectric (after Komsa and Pasquarello, Phys. Rev. Lett. 110, 095505, 2013), whose permittivity is the slab's own answer to a field in r²SCAN. With a hole the bands' fillings are held, with few or no empty bands, so VASP's warnings of too few bands and of their order are expected. The energy is minimised until a step gains under 3 meV, or for at most 16 steps (twice, if those still gain over 30), in PBEsol from the ground state's orbitals, and then in each other functional from the last one's. That aims at the state which grows out of the ground state, though where the hole pulls an empty level down, electrons can drift into it. Ge's 3d shell is in the valence, so a hole in its 3p shell stands in for one in 3d. HSE06 took one point of that mesh, plus r²SCAN's change from there to the whole mesh. Charges are Bader's, from critic2, and count the hole's own. They're only a rough guide to a shift, since a hole makes its atom's basin swell, and the border between two atoms of one element moves easily. So a species' gain of Bader electrons overstates what the hole draws from the slab, most of all where its atom is bonded to the surface. A bond here is a distance within about 0.4 Å of the sum of two covalent radii.", "scale": "The calculation gives only differences, so each functional is made to match one measured line of each element, which no shift depends on: Cl 2p3/2 at 207.39 eV in HCl gas (as given by Beach, 1985); Ge 3d5/2 at 36.85 eV in GeH4 gas (our estimate from the unresolved doublet's 36.9 eV in Perry and Jolly, 1973, on a later calibration).", "known_errors": "Our lab check was on bare and ended faces of Si, Ge, diamond and SiC, small organic molecules on Si and Ge, and bare III–V faces. r²SCAN missed 31 measured shifts between two lines of one element in one sample by 0.12 eV on average, or 25% of their mean size (HSE06 by 0.12 eV and PBEsol by 0.14 eV), and by 0.6 at most, and had the right sign in 24 of the 25 of 0.2 eV or more. It missed 6 distances between lines of unlike elements by 0.17 eV on average, or 0.06% (HSE06 by 0.16 eV and PBEsol by 0.24 eV), and by 0.3 at most. In a change of those from one species or surface to another it missed by 0.23 eV, or 25% of the changes' mean size. That met our own marks. On the molecules by which we chose the PAW files, r²SCAN's shifts differed on average from those of all-electron PySCF, whose whole core relaxes, by 0.09 eV for Cl (3%; 7 molecules; 0.03 eV in the final-state part alone) and 0.04 eV for Ge (1%; 5 molecules; 0.10 eV in the final-state part alone). In tests on a few insulators and semiconductors, a line moved by 0.03 eV on average and 0.16 at most with the holes twice as far apart, at the same coverage (21 holes, in PBEsol); by 0.03 eV on average and 0.10 at most with a thicker slab (9 holes, in PBEsol); by 0.01 eV on average and 0.08 at most with a finer k-mesh (15 holes, in PBEsol); by 0.03 eV on average and 0.13 at most with a cutoff of 600 eV and exact projectors (9 holes, in r²SCAN). No shift of a surface species from a free molecule was checked against measurements, and such a one also has the error of the face's vacuum level. The lines are for this coverage, and include the field of the species in the other cells. In three PBEsol tests outside metals, a quarter of the coverage moved a line by 0.14 to 0.37 eV, or 14 to 27% of the species' change to the vacuum level. A line also depends on its structure: bonds 0.02 Å shorter moved one molecule's Hf 4f by 0.22 eV.", "substrate": {"about": "Its own lines are of a hole on one atom near the clean slab's middle, which is only 4 Å under its outermost atoms, moved by their initial-state shifts to the mean of that element's atoms there.", "binding_energy_eV": {"Ge 3d5/2": {"r²SCAN": 33.66, "HSE06": 33.71, "PBEsol": 33.7}}, "standard_deviation_of_those_atoms'_levels_in_r²SCAN_eV": {"Ge": 0.12}, "electronic_permittivity_in_the_slab's_middle_in_r²SCAN": 13.4, "change_of_the_vacuum_level_from_the_clean_face's_in_r²SCAN_eV": 0.49}, "lines": [{"line": "Cl 2p3/2", "atom": "Cl1", "which_is": "Cl, bonded to Ge of the surface", "atoms_like_it_with_itself": 2, "bond_lengths_ang": {"surface Ge": [2.19]}, "height_over_the_clean_face's_outermost_heavy_atom_ang": 1.4, "binding_energy_eV": {"r²SCAN": 203.19, "HSE06": 203.16, "PBEsol": 203.18}, "shifts": [{"from": "free Cl2's Cl bonded to Cl", "eV": {"r²SCAN": -4.73, "HSE06": -4.73, "PBEsol": -4.73}, "initial-state_part_in_r²SCAN_eV": -2.05, "final-state_part_in_r²SCAN_eV": -2.68}], "in_r²SCAN": {"bader_charge_without_and_with_the_hole_e": [-0.58, 0.07], "species'_gain_of_bader_electrons_with_the_hole": 0.32, "correction_for_the_hole's_images_already_included_eV": 2.41}}, {"line": "Ge 3d5/2", "atom": "Ge2", "which_is": "surface Ge bonded to H and 2 Ge, and to Cl of the species", "atoms_like_it_with_itself": 2, "bond_lengths_ang": {"H": [1.53], "Ge": [2.43, 2.43], "species Cl": [2.19]}, "height_over_the_clean_face's_outermost_heavy_atom_ang": 0.0, "binding_energy_eV": {"r²SCAN": 34.4, "HSE06": 34.45, "PBEsol": 34.36}, "shifts": [{"from": "the substrate's own line", "eV": {"r²SCAN": 0.74, "HSE06": 0.75, "PBEsol": 0.65}, "initial-state_part_in_r²SCAN_eV": 0.32, "final-state_part_in_r²SCAN_eV": 0.42}], "in_r²SCAN": {"bader_charge_without_and_with_the_hole_e": [0.73, 0.56], "range_of_the_like_atoms'_initial-state_shifts_from_this_one_eV": [0.0, 0.09], "correction_for_the_hole's_images_already_included_eV": 2.22}}], "agreement_of_the_functionals": {"shifts_whose_sign_they_agree_on": 2, "shifts_whose_sign_they_disagree_on": 0, "their_mean_span": "0.05 eV, or 2% of the shifts' mean size"}, "clean_face's_top_atoms'_binding_energies_in_r²SCAN_eV": ["Ge bonded to H and 3 Ge, 0.0 Å deep: 33.81", "Ge bonded to 4 Ge, 1.3 Å deep: 33.65"], "structure": {"about": "In Å, with z along the outward normal. The atoms with lines are numbered, and the rest of the species and the slab's nearest atoms follow.", "cell_ang": [[11.313, 0.0, 0.0], [0.0, 11.313, 0.0], [0.0, 0.0, 22.0]], "atoms": ["Cl1 0.00 0.00 0.00", "Ge2 1.21 -1.21 -1.37", "Cl 3.71 -3.71 0.69", "H 2.06 -2.07 -0.43", "Ge 4.18 -4.18 -1.39", "Ge 2.56 0.32 -2.68", "Ge -0.32 -2.56 -2.68", "H -2.00 2.01 0.08", "H 5.26 -5.26 -1.22", "Ge -2.31 2.31 -1.39"]}, "run_times": ["the ground state of a slab in VASP, in PBEsol and then r²SCAN, with its answer to a field (82 atoms): 677 s on 16 vCPUs (AMD EPYC).", "the ground state of a slab in VASP, in PBEsol and then r²SCAN and then HSE06 (82 atoms): 2,022 s on 16 vCPUs (AMD EPYC).", "a core hole of a slab in VASP, in PBEsol and then r²SCAN, 2 runs (82 atoms): 420 to 574 s each on 16 vCPUs (Intel Xeon).", "a core hole of a slab in VASP, in PBEsol and then r²SCAN and then HSE06, 2 runs (82 atoms): 1,506 to 1,542 s each on 16 vCPUs (AMD EPYC, Intel Xeon)."]}